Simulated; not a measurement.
{"material": "AlN with In on 33.3% of the cation sites, as a (0001) film at +3% biaxial strain", "series": ["AlN with 16 X on cation sites, in a cell of 48 formula units, as a film at +3% strain: the element X changes", "AlN with n In on cation sites, in a cell of 48 formula units, as a film at +3% strain: the number n changes", "AlN with 16 In on cation sites, in a cell of 48 formula units, as a film: the strain changes"], "method": "Plane-wave PAW DFT in our DFT code, with static nuclei, in a neutral periodic cell of 48 formula units, Al32In16N48. Structures were searched with the learned potential PET-MAD, which also proposed the steps, and relaxed on r²SCAN+rVV10's forces at the k-point (¼, ¼, ¼). Values in r²SCAN, PBEsol and LDA are each relaxed again in that functional, on its own lattice, and HSE06's are single points on the r²SCAN+rVV10 structures. Energies, gaps and charges are taken on four k-points that include Γ, after a search for lower electronic states, which also tries spin in the main method, and in the others if the gap is narrow. A gap is between the last filled and the first empty level there, a defect's included. The smooth cutoff is centred at 570 eV, or 510 eV in HSE06. The film is a bulk cell with no surfaces, whose plane is held at this strain from the same composition's stress-free wurtzite phase (positive is tensile). Its height is free. The cations are in one fixed quasi-random arrangement. Coordinations are Hoppe's effective ones, with their weighted bond lengths. The layered structure is the wurtzite's own cell, relaxed with each column's mean buckling held at zero, so it needn't be a minimum. Two cells' levels are lined up by the mean electrostatic potential at their N atoms. There is no vibrational, surface or interface energy.", "known_errors": ["The checks against measurements give mean differences, for r²SCAN+rVV10 unless another method is named. Our marks were set beforehand. A value's is in brackets, and changes between compositions or stresses have to be within 50% of their size, with 80% going the right way.", "The lattice constant a, against AlScN and GaScN films: 0.8% off on 13 values (mark 1%); the changes are 31% off; 9 of 9 go the right way. This met our marks.", "The ratio c/a, against AlScN, AlBN, GaScN and ZnMgO films: 0.9% off on 20 values (mark 1.5%); the changes are 33% off; 12 of 12 go the right way. This met our marks.", "The HSE06 gap, against AlScN, AlBN, AlYN and ZnMgO films: 12% off on 13 values (mark 10%); the changes are 39% off; 7 of 8 go the right way. This missed our marks.", "The dopant's share past which rock salt is lower than wurtzite, against where it first appears in films: 33% off on 4 values (mark 25%). This missed our marks. It's 49% against 35 to 40% in AlScN, 37% against 58% in ZnMgO, and 19% against 30% in AlCrN.", "Other dopants weren't checked, nor the effects of vacancies or strain.", "VASP's r²SCAN+rVV10 differs by 1% on 7 energies (of 339 meV per formula unit on average).", "In undoped crystals, on 33 energies (of 350 meV per formula unit on average), the differences from the RPA are 3% for r²SCAN+rVV10, 5% for r²SCAN, 9% for PBEsol, 6% for LDA and 4% for HSE06.", "A doped cell's stress-free phases are searched twice, the second time harder. So a lower form may remain.", "Another quasi-random arrangement of the dopants changed 36 energies between phases by 5% on average, and 27 meV per formula unit at most."], "energy_over_the_wurtzite_phase_meV_per_formula_unit": {"layered hexagonal (held flat)": {"r²SCAN+rVV10": 333.6, "r²SCAN": 339.2, "PBEsol": 308.7, "LDA": 317.9, "HSE06": 334.6, "methods_agree_on_the_sign": "yes"}}, "lowest_of_these": {"r²SCAN+rVV10": "wurtzite", "r²SCAN": "wurtzite", "PBEsol": "wurtzite", "LDA": "wurtzite", "HSE06": "wurtzite"}, "changes": {"from": "AlN with In on 33.3% of the cation sites, as a (0001) film at 0% biaxial strain", "the layered hexagonal (held flat) phase's energy over the wurtzite phase's, in meV per formula unit": {"r²SCAN+rVV10": -189.3, "r²SCAN": -180.5, "PBEsol": -185.4, "LDA": -195.3, "HSE06": -182.9, "methods_agree_on_the_sign": "yes"}, "the wurtzite phase's gap, in eV": {"r²SCAN+rVV10": -0.28, "r²SCAN": -0.28, "PBEsol": -0.28, "LDA": -0.28, "HSE06": -0.31, "methods_agree_on_the_sign": "yes"}, "the wurtzite phase's last filled and first empty levels, in eV": {"HSE06": [0.15, -0.15]}}, "phases": {"wurtzite": {"search": "PET-MAD relaxed 17 starts, of which 17 kept this phase, and r²SCAN+rVV10 refined 1.", "r²SCAN+rVV10": {"a_A": 3.339, "c_A": 5.121, "c_over_a": 1.534, "mean_u": 0.3891, "least_and_most_buckling_of_a_column_A": [0.37, 0.68], "volume_per_cation_site_A3": 24.72, "by_element": {"Al": {"coordination": 4.0, "bond_A": 1.935, "bader_charge_e": 2.49}, "In": {"coordination": 4.0, "bond_A": 2.158, "bader_charge_e": 1.55}, "N": {"coordination": 3.7, "bond_A": 1.979, "bader_charge_e": -2.17}}, "mean_stress_in_the_plane_GPa": 10.4}, "r²SCAN": {"a_A": 3.345, "c_A": 5.133}, "PBEsol": {"a_A": 3.344, "c_A": 5.13}, "LDA": {"a_A": 3.316, "c_A": 5.089}, "gap_eV": {"r²SCAN+rVV10": 2.17, "r²SCAN": 2.18, "PBEsol": 1.7, "LDA": 1.87, "HSE06": 2.92}}, "layered hexagonal (held flat)": {"r²SCAN+rVV10": {"a_A": 3.339, "c_A": 4.652, "c_over_a": 1.393, "mean_u": 0.5, "least_and_most_buckling_of_a_column_A": [0.0, 0.0], "volume_per_cation_site_A3": 22.46, "by_element": {"Al": {"coordination": 3.7, "bond_A": 1.893, "bader_charge_e": 2.51}, "In": {"coordination": 4.1, "bond_A": 2.115, "bader_charge_e": 1.63}, "N": {"coordination": 3.5, "bond_A": 1.94, "bader_charge_e": -2.21}}, "mean_stress_in_the_plane_GPa": -10.3}, "r²SCAN": {"a_A": 3.345, "c_A": 4.676}, "PBEsol": {"a_A": 3.344, "c_A": 4.658}, "LDA": {"a_A": 3.316, "c_A": 4.614}, "gap_eV": {"r²SCAN+rVV10": 2.02, "r²SCAN": 2.02, "PBEsol": 1.54, "LDA": 1.75, "HSE06": 2.76}, "last_filled_and_first_empty_levels'_shifts_from_the_wurtzite_phase_eV": {"HSE06": [0.64, 0.48]}}}, "r²SCAN+rVV10_structure_of_the_wurtzite_phase": {"cell_A": [[10.017, 0.0, 0.0], [0.0, 11.566, 0.0], [0.0, 0.0, 10.242]], "fractional_positions": {"Al": "0.9975 0.0095 0.9991; 0.1629 0.2454 0.0008; 0.9967 0.1600 0.2493; 0.9932 0.0079 0.5020; 0.1542 0.2519 0.5017; 0.9944 0.1683 0.7502; 0.1591 0.4122 0.7521; 0.9942 0.6732 0.2618; 0.1567 0.9252 0.2540; 0.9908 0.4967 0.5104; 0.9930 0.6678 0.7437; 0.1569 0.9208 0.7511; 0.3316 0.1674 0.2581; 0.5066 0.4102 0.2539; 0.5102 0.2494 0.4917; 0.3379 0.4951 0.0032; 0.5041 0.7462 0.9966; 0.5078 0.9203 0.2579; 0.5141 0.7518 0.5067; 0.5069 0.9126 0.7453; 0.8328 0.2464 0.9946; 0.6711 0.1614 0.2589; 0.6743 0.9988 0.5014; 0.8338 0.2482 0.5047; 0.6745 0.1631 0.7414; 0.8320 0.4135 0.7472; 0.6620 0.4990 0.9961; 0.8377 0.9217 0.2599; 0.6752 0.5009 0.5066; 0.8309 0.7511 0.5061; 0.6735 0.6686 0.7479; 0.8381 0.9207 0.7427", "In": "0.1620 0.4108 0.2463; 0.9958 0.4939 0.9896; 0.1603 0.7538 0.0003; 0.1595 0.7555 0.4956; 0.3348 0.9961 0.0035; 0.5043 0.2528 0.0055; 0.3364 0.0008 0.4917; 0.3301 0.1652 0.7405; 0.5061 0.4147 0.7445; 0.3381 0.6719 0.2423; 0.3339 0.4944 0.4938; 0.3333 0.6707 0.7500; 0.6701 0.9995 0.9989; 0.8308 0.4106 0.2520; 0.8314 0.7554 0.9965; 0.6684 0.6685 0.2515", "N": "0.9959 0.0021 0.1899; 0.1628 0.2297 0.1886; 0.9940 0.1684 0.4395; 0.1436 0.4109 0.4543; 0.9989 0.0070 0.6887; 0.1457 0.2547 0.6878; 0.9984 0.1712 0.9399; 0.1809 0.4051 0.9427; 0.9959 0.5199 0.1969; 0.1495 0.7622 0.2140; 0.9799 0.6564 0.4481; 0.1452 0.9329 0.4357; 0.9966 0.4989 0.6996; 0.1472 0.7603 0.7055; 0.9962 0.6642 0.9238; 0.1489 0.9300 0.9360; 0.3357 0.0003 0.2200; 0.5038 0.2436 0.2173; 0.3300 0.1885 0.4449; 0.5236 0.4116 0.4414; 0.3329 0.9789 0.7023; 0.5182 0.2384 0.6770; 0.3219 0.1731 0.9489; 0.4999 0.4296 0.9504; 0.3493 0.4876 0.1918; 0.5066 0.7723 0.1791; 0.3528 0.6780 0.4541; 0.5223 0.9093 0.4427; 0.3156 0.4904 0.7005; 0.5194 0.7546 0.6906; 0.3444 0.6586 0.9639; 0.5029 0.8996 0.9292; 0.6705 0.0007 0.2110; 0.8325 0.2316 0.1845; 0.6738 0.1632 0.4453; 0.8318 0.4123 0.4629; 0.6705 0.9991 0.6904; 0.8343 0.2485 0.6913; 0.6789 0.1722 0.9267; 0.8134 0.4053 0.9360; 0.6536 0.4926 0.1817; 0.8471 0.7641 0.2068; 0.6708 0.6647 0.4609; 0.8364 0.9177 0.4489; 0.6847 0.5091 0.6905; 0.8335 0.7547 0.6937; 0.6559 0.6583 0.9366; 0.8510 0.9287 0.9269"}}, "run_times": ["one phase's search with PET-MAD, and its r²SCAN+rVV10 relaxations in our DFT code (96 atoms): 189 s on 4 vCPUs (AMD EPYC).", "one phase's search with PET-MAD, and its r²SCAN+rVV10 relaxations in our DFT code (96 atoms): 113 s on 8 vCPUs (AMD EPYC).", "one phase's r²SCAN+rVV10 relaxations in our DFT code as a clamped film, with starts and steps from PET-MAD (96 atoms): 175 s on 8 vCPUs (AMD EPYC).", "one route's r²SCAN+rVV10 relaxations and elastic bands in our DFT code, with starts and steps from PET-MAD (96 atoms): 758 s on 8 vCPUs (AMD EPYC).", "r²SCAN+rVV10 single points in our DFT code, with a search for lower electronic states and Bader charges (96 atoms): 356 s on 8 vCPUs (AMD EPYC).", "the phases, bands and saddle relaxed again in r²SCAN, in our DFT code, with steps from PET-MAD (96 atoms): 1,095 s on 8 vCPUs (Intel Xeon).", "r²SCAN single points in our DFT code, with a search for lower electronic states (96 atoms): 62 s on 8 vCPUs (AMD EPYC).", "the phases, bands and saddle relaxed again in PBEsol, in our DFT code, with steps from PET-MAD (96 atoms): 301 s on 8 vCPUs (AMD EPYC).", "PBEsol single points in our DFT code, with a search for lower electronic states (96 atoms): 116 s on 8 vCPUs (Intel Xeon).", "the phases, bands and saddle relaxed again in LDA, in our DFT code, with steps from PET-MAD (96 atoms): 246 s on 8 vCPUs (Intel Xeon).", "LDA single points in our DFT code, with a search for lower electronic states (96 atoms): 60 s on 8 vCPUs (Intel Xeon).", "HSE06 single points in our DFT code, with a search for lower electronic states (96 atoms): 613 s on 16 vCPUs (AMD EPYC)."]}